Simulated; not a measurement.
{"formula": "YAgMnCl6", "space_group": "P-31c", "property": "relaxed structure and formation energy", "method": {"name": "r²SCAN+U+rVV10 (U = 1.7 eV on Mn)", "program": "dft", "known_error": "On oxides and halides with a U in our tests, it missed measured formation enthalpies by 0.03 eV per atom and volumes by 2% on average. Its competing phases and elements may have used any of our builds. Put on one zero, their energies agreed within 0.13 meV per atom in nine of ten, but about one magnetic run in fifty ended in another state."}, "notes": ["A learned potential took the relaxation's first steps, and DFT finished it. No distortion of lower symmetry was looked for, except any that an order of spins or orbitals brings, so the crystal may be unstable against one.", "The hull is built from a list of measured and predicted phases of these elements, in the same method. Most of those were relaxed by a learned potential and then loosely by DFT, which in a few left the potential's cell as it was.", "The energies of the metals with a U, and of O₂, F₂ and Cl₂, each have a shift that is fitted to measured formation enthalpies.", "Our list of phases has no other structure of this formula, so none was compared.", "In our tests on five chlorides and bromides, the gap in r²SCAN with a U was up to 1.5 eV too narrow.", "r²SCAN+U+rVV10 can choose the wrong magnetic order, or give one to a crystal that really has none."], "values": {"formation_energy_eV_per_atom": -1.832, "energy_above_hull_meV_per_atom": 15, "band_gap_eV": 3.58, "gap_is_direct": false, "least_direct_gap_eV": 3.6, "density_g_per_cm3": 3.47, "volume_Å3_per_atom": 24.66, "magnetic_order": "antiferromagnetic", "kind_of_order_is_decided_in_this_method": true, "net_moment_μB_per_formula_unit": 0.0, "dimensions_of_bonding": 3, "is_polar": false, "nearest_neighbours_Å": {"Mn–Cl": 2.54, "Y–Cl": 2.64, "Ag–Cl": 2.75}, "neighbours": {"Ag": "6 Cl at 2.75 Å [AgCl₆ octahedron]", "Y": "6 Cl at 2.64 Å [YCl₆ octahedron, angles 84 to 93°]", "Mn": "6 Cl at 2.54 Å [MnCl₆ octahedron]", "Cl": "1 Mn at 2.54 Å, 1 Y at 2.64 Å and 1 Ag at 2.75 Å"}, "shortest_distances_of_other_pairs_Å": {"Y–Mn": 3.8}, "lowest_mixture_of_other_formulas": [{"formula": "YCl3", "space_group": "Cmcm", "share_of_atoms": 0.444, "formation_energy_eV_per_atom": -2.621, "structure_is_from": "our own calculations"}, {"formula": "MnCl2", "space_group": "R-3m", "share_of_atoms": 0.333, "formation_energy_eV_per_atom": -1.635, "structure_is_from": "the Materials Project"}, {"formula": "AgCl", "space_group": "Fm-3m", "share_of_atoms": 0.222, "formation_energy_eV_per_atom": -0.617, "structure_is_from": "the Materials Project"}], "energy_above_that_mixture_meV_per_atom": 15}, "structure": {"cell": {"a": 6.573, "c": 11.861}, "sites": [["Ag", "2b", 0, 0, 0], ["Y", "2c", "1/3", "2/3", 0.25], ["Mn", "2d", "2/3", "1/3", 0.25], ["Cl", "12i", 0.0116, 0.3543, 0.6276]], "relaxed_in": "r²SCAN+U+rVV10 (U = 1.7 eV on Mn)", "before_relaxation": {"source": "a calculated one from the Alexandria database", "space_group": "P-31c", "cell": {"a": 6.634, "c": 12.242}, "sites": [["Ag", "2b", 0, 0, 0], ["Y", "2c", "1/3", "2/3", 0.25], ["Mn", "2d", "2/3", "1/3", 0.25], ["Cl", "12i", 0.013, 0.3574, 0.6308]]}}, "notes_on_the_results": {"notes": ["The lowest orders that were compared lie within 1 meV per magnetic atom of each other, so in this method the crystal would order only below about 10 K, if at all, unless other pairs of spins couple more strongly.", "Through its 6 Cl, Ag shares corners with 6 Y and 6 Mn. Through its 6 Cl, Y shares edges with 3 Mn, and corners with 6 Ag. Through its 6 Cl, Mn shares edges with 3 Y, and corners with 6 Ag.", "The formation energy is relative to fcc Ag, hcp Y (ferromagnetic in r²SCAN+rVV10, unlike the real metal; the moments lower that metal by about 40 meV per Y atom), Mn's fitted energy and Cl₂'s fitted energy.", "The YCl₃ in the mixture lies 29 meV per atom below a measured form, which is in space group C2/m (COD 1528118).", "Occupations of the d shells' natural orbitals, out of 1 for each spin, with U = 1.7 eV on Mn: Mn, majority 1.00 × 3, 0.99 × 2 and minority 0.09 × 2, 0.03 × 2, 0.02.", "The band gap is indirect, from a point near k = (0.33, 0.33, 0.31) to H. At their nearest, the two edges' k-points lie 0.10 Å⁻¹ apart. The least direct gap lies at a point near k = (0.33, 0.33, 0.38). Here k is in the reciprocal axes of the conventional cell."]}, "run_times": {"relaxation_and_ground_state": ["The learned potential PET-OMat, first guess at the structure, which DFT may not use (18 atoms): 6 s on 4 vCPUs (AMD EPYC).", "r²SCAN+U+rVV10 single point, 4 runs (18 atoms, spin-polarised): from 17 s (32 k-points, light settings) to 31 s (32 k-points) on 4 vCPUs (Intel Xeon), summing to 94 s.", "r²SCAN+U+rVV10 single point, 6 runs (spin-polarised): from 11 s (36 atoms, 9 k-points, light settings) to 43 s (18 atoms, 144 k-points) on 16 vCPUs (Intel Xeon), summing to 2.5 min.", "r²SCAN+U+rVV10 relaxation (18 atoms, 32 k-points, spin-polarised, 5 steps): 24 s on 16 vCPUs (AMD EPYC).", "r²SCAN+U+rVV10 single point with band energies, 3 runs (18 atoms, 144 k-points, spin-polarised): from 19 s (bands at 7 k-points) to 36 s (bands at 32 k-points) on 16 vCPUs, summing to 86 s.", "Together these used 76 vCPU-minutes."]}}